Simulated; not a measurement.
{"material": "monolayer InSe on Ir(111)", "family": "contacts to monolayer semiconductors", "design": {"channel": "InSe", "contact": "Ir", "face": null}, "system": "monolayer InSe on Ir(111)", "channel": "InSe", "contact": "Ir", "contact_structure": "fcc", "contact_face": "(111)", "method": "One unstrained sheet on a slab of the contact, relaxed in r²SCAN+rVV10 by our DFT code, with 0.1 eV of Gaussian smearing, from a structure that the learned potential PET-MAD had chosen and relaxed. The free sheet's HSE06 band edges, with spin–orbit shifts from r²SCAN in VASP, are placed by the electrostatic potential at the sheet's innermost atoms. The values are the cells' weighted mean.", "check_against_measurements": {"summary": "Against published spectra of 18 monolayers on clean conductors (such as those of Bruix et al.), hole barriers were 0.20 eV off (root mean square, and 0.64 at worst), and the change from one channel to another 0.13 eV off, while three monolayer transistors' electron barriers (Xing et al. and Liu et al.) were 0.16 to 0.63 eV under the calculated ones. The change from one contact to another is much less sure: in those spectra it was 0.23 eV off, no better than predicting no change (0.20), and in devices, mostly of thicker flakes that were calculated as one sheet, it was 0.34 eV off against 0.42, a gain that rests on one laboratory's series, with only 5 of 14 large calculated changes measured at half their size or more. One more measured contact gave no result, as its relaxation didn't settle. A later comparison, with one spectrum each of MoSSe, WSSe, PtTe₂, phosphorene, arsenene and PbI₂ (such as that of Sakano et al.), was worse: their hole barriers were 0.38 eV off (0.73 for phosphorene), and a change of channel 0.41 eV, against 0.73 for predicting none. Beyond those, only the dichalcogenides of Mo and W, PtSe₂, InSe and GaSe were compared. The other properties, the metallic compounds and most of the other contacts weren't.", "properties": {"electron barrier": {"bar": "missed, with an error of 0.23 eV in a change of contact in spectra, against 0.20 for predicting no change, though it met the bar in devices and, over all the spectra, for a change of channel", "least_change_taken_as_resolved": "0.45 eV"}, "hole barrier": {"bar": "missed, with an error of 0.23 eV in a change of contact in spectra, against 0.20 for predicting no change, though it met the bar in devices and, over all the spectra, for a change of channel", "least_change_taken_as_resolved": "0.45 eV"}}, "failed": {"a barrier's change between two contacts, against spectra": "an error in a change of 0.23 eV, against a bar of 0.40 and 0.20 for predicting no change, though it beat that against devices"}}, "limits": "This is an ideal, clean and static contact to an undoped sheet, unlike a metal that is evaporated straight onto one. The free sheet's edges are moved rigidly, which leaves out the contact's screening of the gap and the mixing of their states. Barriers read from transistors can be far lower. Only pure Fe, Co and Ni have spin, and no charge density wave is looked for. The sheet can shift one thin slab's work function by up to about 0.3 eV.", "caution": "Some of these results are doubtful; see the notes after them.", "definitions": "The electron barrier is the sheet's conduction edge less the Fermi level, and the hole barrier the Fermi level less its valence edge. The spacing is between the two facing planes of atoms. The work of separation parts the two without letting either relax.", "free_sheet": {"structure": "GaSe type", "lattice_A": [4.007, 4.007], "ionisation_energy_eV": 6.473, "electron_affinity_eV": 4.061}, "values": {"electron_barrier_eV": 0.556, "hole_barrier_eV": 1.856, "work_function_of_slab_underside_eV": 5.644, "vacuum_level_change_on_adding_sheet_eV": -0.977, "rigid_work_of_separation_J_per_m2": 0.896, "spacing_between_outer_planes_A": 2.437}, "cells": [{"contact_thickness": "4 planes", "contact_strains": [-0.0144, -0.0144], "area_A2": 55.62, "weight": 0.5, "values": {"electron_barrier_eV": 0.575, "hole_barrier_eV": 1.837, "work_function_of_slab_underside_eV": 5.625, "vacuum_level_change_on_adding_sheet_eV": -0.941, "rigid_work_of_separation_J_per_m2": 0.855, "spacing_between_outer_planes_A": 2.45}, "largest_force_eV_per_A": 0.03, "structure_from_learned_potential": {"cell_A": [[8.014, 0.0, 0.0], [-4.007, 6.941, 0.0], [0.0, 0.0, 28.562]], "symbols": ["In", "In", "Se", "Se", "In", "In", "Se", "Se", "In", "In", "Se", "Se", "In", "In", "Se", "Se", "Ir", "Ir", "Ir", "Ir", "Ir", "Ir", "Ir", "Ir", "Ir", "Ir", "Ir", "Ir", "Ir", "Ir", "Ir", "Ir", "Ir", "Ir", "Ir", "Ir", "Ir", "Ir", "Ir", "Ir", "Ir", "Ir", "Ir", "Ir", "Ir", "Ir", "Ir", "Ir", "Ir", "Ir", "Ir", "Ir"], "positions_A": [[0.634, -0.334, 20.204], [0.688, -0.388, 17.362], [0.597, 1.951, 21.551], [0.765, 2.005, 16.145], [-1.359, 3.13, 20.196], [-1.335, 3.168, 17.348], [-1.356, 5.449, 21.469], [-1.351, 5.442, 15.893], [4.665, -0.333, 20.199], [4.634, -0.387, 17.354], [4.704, 1.948, 21.555], [4.58, 2.007, 16.139], [2.652, 3.133, 20.423], [2.674, 3.1, 17.654], [2.648, 5.498, 21.562], [2.663, 5.296, 16.138], [5.348, 0.006, 13.57], [4.02, 2.311, 13.712], [2.673, 0.014, 13.588], [2.673, 4.646, 13.714], [1.324, 2.31, 13.719], [-0.001, 0.006, 13.571], [0.013, 4.622, 13.58], [-1.334, 2.313, 13.572], [-2.68, 4.624, 13.583], [2.671, 6.169, 11.395], [5.343, 1.542, 11.395], [0.0, 6.169, 11.395], [4.007, 3.856, 11.395], [2.671, 1.542, 11.395], [-2.671, 6.169, 11.395], [1.336, 3.856, 11.395], [0.0, 1.542, 11.395], [-1.336, 3.856, 11.395], [4.007, 5.398, 9.198], [6.679, 0.771, 9.198], [1.336, 5.398, 9.198], [5.343, 3.085, 9.198], [4.007, 0.771, 9.198], [-1.336, 5.398, 9.198], [2.671, 3.085, 9.198], [1.336, 0.771, 9.198], [0.0, 3.085, 9.198], [-2.671, 4.627, 7.0], [-4.007, 6.941, 7.0], [2.671, 4.627, 7.0], [-1.336, 2.314, 7.0], [5.343, 0.0, 7.0], [0.0, 4.627, 7.0], [4.007, 2.314, 7.0], [2.671, 0.0, 7.0], [1.336, 2.314, 7.0]]}, "structure_after_dft": {"cell_A": [[8.014, 0.0, 0.0], [-4.007, 6.941, 0.0], [0.0, 0.0, 28.562]], "symbols": ["In", "In", "Se", "Se", "In", "In", "Se", "Se", "In", "In", "Se", "Se", "In", "In", "Se", "Se", "Ir", "Ir", "Ir", "Ir", "Ir", "Ir", "Ir", "Ir", "Ir", "Ir", "Ir", "Ir", "Ir", "Ir", "Ir", "Ir", "Ir", "Ir", "Ir", "Ir", "Ir", "Ir", "Ir", "Ir", "Ir", "Ir", "Ir", "Ir", "Ir", "Ir", "Ir", "Ir", "Ir", "Ir", "Ir", "Ir"], "positions_A": [[0.631, -0.347, 20.202], [0.755, -0.423, 17.379], [0.63, 1.932, 21.554], [0.746, 1.984, 16.16], [-1.345, 3.076, 20.206], [-1.338, 3.187, 17.382], [-1.344, 5.421, 21.432], [-1.326, 5.405, 15.776], [4.696, -0.346, 20.207], [4.596, -0.416, 17.384], [4.696, 1.934, 21.557], [4.592, 1.987, 16.16], [2.663, 3.108, 20.38], [2.669, 3.104, 17.619], [2.664, 5.455, 21.556], [2.672, 5.325, 16.156], [5.347, 0.003, 13.567], [4.031, 2.3, 13.674], [2.671, 0.015, 13.597], [2.67, 4.655, 13.672], [1.311, 2.301, 13.674], [-0.004, 0.003, 13.567], [0.01, 4.622, 13.6], [-1.336, 2.309, 13.567], [-2.685, 4.62, 13.596], [2.671, 6.169, 11.408], [5.343, 1.542, 11.408], [0.0, 6.169, 11.408], [4.007, 3.856, 11.408], [2.671, 1.542, 11.408], [-2.671, 6.169, 11.408], [1.336, 3.856, 11.408], [0.0, 1.542, 11.408], [-1.336, 3.856, 11.408], [4.007, 5.398, 9.203], [6.679, 0.771, 9.203], [1.336, 5.398, 9.203], [5.343, 3.085, 9.203], [4.007, 0.771, 9.203], [-1.336, 5.398, 9.203], [2.671, 3.085, 9.203], [1.336, 0.771, 9.203], [0.0, 3.085, 9.203], [-2.671, 4.627, 7.011], [-4.007, 6.941, 7.011], [2.671, 4.627, 7.011], [-1.336, 2.314, 7.011], [5.343, 0.0, 7.011], [0.0, 4.627, 7.011], [4.007, 2.314, 7.011], [2.671, 0.0, 7.011], [1.336, 2.314, 7.011]]}}, {"contact_thickness": "5 planes", "contact_strains": [-0.0144, -0.0144], "area_A2": 55.62, "weight": 0.5, "values": {"electron_barrier_eV": 0.537, "hole_barrier_eV": 1.875, "work_function_of_slab_underside_eV": 5.663, "vacuum_level_change_on_adding_sheet_eV": -1.012, "rigid_work_of_separation_J_per_m2": 0.937, "spacing_between_outer_planes_A": 2.424}, "largest_force_eV_per_A": 0.028, "structure_from_learned_potential": {"cell_A": [[8.014, 0.0, 0.0], [-4.007, 6.941, 0.0], [0.0, 0.0, 30.806]], "symbols": ["In", "In", "Se", "Se", "In", "In", "Se", "Se", "In", "In", "Se", "Se", "In", "In", "Se", "Se", "Ir", "Ir", "Ir", "Ir", "Ir", "Ir", "Ir", "Ir", "Ir", "Ir", "Ir", "Ir", "Ir", "Ir", "Ir", "Ir", "Ir", "Ir", "Ir", "Ir", "Ir", "Ir", "Ir", "Ir", "Ir", "Ir", "Ir", "Ir", "Ir", "Ir", "Ir", "Ir", "Ir", "Ir", "Ir", "Ir", "Ir", "Ir", "Ir", "Ir", "Ir", "Ir", "Ir", "Ir", "Ir"], "positions_A": [[5.317, 0.809, 22.442], [5.336, 0.834, 19.594], [5.318, 3.128, 23.716], [5.323, 3.102, 18.126], [3.305, 4.289, 22.447], [3.364, 4.228, 19.604], [3.266, 6.572, 23.798], [3.435, 6.624, 18.389], [9.328, 0.816, 22.673], [9.347, 0.775, 19.906], [9.325, 3.182, 23.806], [9.341, 2.97, 18.389], [7.331, 4.29, 22.447], [7.295, 4.218, 19.601], [7.372, 6.57, 23.804], [7.24, 6.617, 18.389], [5.345, -0.002, 15.818], [3.999, 2.31, 15.832], [2.684, -0.004, 15.968], [2.67, 4.631, 15.817], [1.337, 2.33, 15.967], [-0.012, -0.005, 15.973], [0.005, 4.631, 15.817], [6.693, 2.308, 15.828], [5.345, 4.642, 15.833], [2.671, 6.169, 13.653], [5.343, 1.542, 13.653], [0.0, 6.169, 13.653], [4.007, 3.856, 13.653], [2.671, 1.542, 13.653], [-2.671, 6.169, 13.653], [1.336, 3.856, 13.653], [0.0, 1.542, 13.653], [-1.336, 3.856, 13.653], [4.007, 5.398, 11.421], [6.679, 0.771, 11.421], [1.336, 5.398, 11.421], [5.343, 3.085, 11.421], [4.007, 0.771, 11.421], [-1.336, 5.398, 11.421], [2.671, 3.085, 11.421], [1.336, 0.771, 11.421], [0.0, 3.085, 11.421], [-2.671, 4.627, 9.19], [-4.007, 6.941, 9.19], [2.671, 4.627, 9.19], [-1.336, 2.314, 9.19], [5.343, 0.0, 9.19], [0.0, 4.627, 9.19], [4.007, 2.314, 9.19], [2.671, 0.0, 9.19], [1.336, 2.314, 9.19], [-1.336, 3.856, 7.0], [-2.671, 6.169, 7.0], [4.007, 3.856, 7.0], [0.0, 1.542, 7.0], [2.671, 6.169, 7.0], [1.336, 3.856, 7.0], [5.343, 1.542, 7.0], [0.0, 6.169, 7.0], [2.671, 1.542, 7.0]]}, "structure_after_dft": {"cell_A": [[8.014, 0.0, 0.0], [-4.007, 6.941, 0.0], [0.0, 0.0, 30.806]], "symbols": ["In", "In", "Se", "Se", "In", "In", "Se", "Se", "In", "In", "Se", "Se", "In", "In", "Se", "Se", "Ir", "Ir", "Ir", "Ir", "Ir", "Ir", "Ir", "Ir", "Ir", "Ir", "Ir", "Ir", "Ir", "Ir", "Ir", "Ir", "Ir", "Ir", "Ir", "Ir", "Ir", "Ir", "Ir", "Ir", "Ir", "Ir", "Ir", "Ir", "Ir", "Ir", "Ir", "Ir", "Ir", "Ir", "Ir", "Ir", "Ir", "Ir", "Ir", "Ir", "Ir", "Ir", "Ir", "Ir", "Ir"], "positions_A": [[5.334, 0.744, 22.414], [5.339, 0.87, 19.586], [5.333, 3.098, 23.627], [5.344, 3.095, 17.989], [3.292, 4.275, 22.415], [3.415, 4.203, 19.589], [3.298, 6.55, 23.775], [3.42, 6.61, 18.379], [9.341, 0.784, 22.606], [9.343, 0.782, 19.846], [9.341, 3.132, 23.777], [9.347, 2.996, 18.377], [7.374, 4.274, 22.416], [7.268, 4.206, 19.59], [7.37, 6.55, 23.774], [7.256, 6.613, 18.381], [5.342, -0.006, 15.813], [3.992, 2.304, 15.843], [2.694, -0.014, 15.917], [2.666, 4.63, 15.813], [1.335, 2.34, 15.915], [-0.024, -0.014, 15.916], [0.005, 4.63, 15.813], [6.693, 2.305, 15.844], [5.342, 4.643, 15.846], [2.671, 6.169, 13.657], [5.343, 1.542, 13.657], [0.0, 6.169, 13.657], [4.007, 3.856, 13.657], [2.671, 1.542, 13.657], [-2.671, 6.169, 13.657], [1.336, 3.856, 13.657], [0.0, 1.542, 13.657], [-1.336, 3.856, 13.657], [4.007, 5.398, 11.439], [6.679, 0.771, 11.439], [1.336, 5.398, 11.439], [5.343, 3.085, 11.439], [4.007, 0.771, 11.439], [-1.336, 5.398, 11.439], [2.671, 3.085, 11.439], [1.336, 0.771, 11.439], [0.0, 3.085, 11.439], [-2.671, 4.627, 9.216], [-4.007, 6.941, 9.216], [2.671, 4.627, 9.216], [-1.336, 2.314, 9.216], [5.343, 0.0, 9.216], [0.0, 4.627, 9.216], [4.007, 2.314, 9.216], [2.671, 0.0, 9.216], [1.336, 2.314, 9.216], [-1.336, 3.856, 7.03], [-2.671, 6.169, 7.03], [4.007, 3.856, 7.03], [0.0, 1.542, 7.03], [2.671, 6.169, 7.03], [1.336, 3.856, 7.03], [5.343, 1.542, 7.03], [0.0, 6.169, 7.03], [2.671, 1.542, 7.03]]}}], "notes_on_the_results": {"notes": ["some of the sheet's atoms lie about a bond's length from the contact's, so mixed states may lie in its gap"]}, "run_times": ["starting structure from the learned potential PET-MAD, 2 runs (52 to 61 atoms): 61 to 71 s each on 16 vCPUs (AMD EPYC).", "r²SCAN+rVV10 relaxation in our DFT code, 2 runs (52 to 61 atoms): 636 to 840 s each on 16 vCPUs (Intel Xeon).", "r²SCAN+rVV10 single point in our DFT code, 2 runs (52 to 61 atoms): 151 to 285 s each on 16 vCPUs (AMD EPYC, Intel Xeon).", "r²SCAN+rVV10 single points on the whole and its two parts in our DFT code, 2 runs (52 to 61 atoms): 132 to 137 s each on 16 vCPUs (AMD EPYC, Intel Xeon)."]}